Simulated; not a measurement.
{"formula": "Na2BeB2O5", "space_group": "C2/c", "property": "point defect", "of": {"defect": "Li on Be's site"}, "method": {"name": "DD-RSH-CAM supercell at one k-point, with the atoms held where r²SCAN left them after a search in PBEsol, and corrected for its size", "program": "VASP 6.6.1, with our DFT code for the band gap and the permittivities, and pydefect 0.10.1 for the correction", "known_error": "Four deep acceptors' levels were 0.4 to 1.2 eV deeper than measured."}, "notes": ["Charges from +3 to −1 were calculated, in a supercell of 80 atoms whose images lie 9.7 Å apart. There, at one mean-value k-point, away from Γ, VASP relaxed 14 defect structures with PBEsol, and then, with r²SCAN, the best at each charge that the defect held. A relaxation stops, often at its first step in the second functional, once it is predicted to gain under 4 meV more in the first or 8 meV in the second, and that gain is counted. One that runs out of steps may have up to 50 meV left. The size correction (after Kumagai and Oba) uses a static permittivity of 4.6 to 6.1 by axis.", "VASP then ran DD-RSH-CAM on four of the defect's structures and on the perfect cell, with the atoms held. Those are the states that were stable in r²SCAN or might become so, and the hybrid hasn't tested any other charge. The valence-band top is the perfect cell's highest level, moved by r²SCAN's step from its k-point to the true top, and the gap of 9.6 eV is DD-RSH-CAM's by our DFT code. DD-RSH-CAM's share of exact exchange falls from 100% at short range to 42% at long range, which is the inverse of the crystal's electronic permittivity, and is half way between at 0.3 Å.", "This Li has no valence electron left to give once the defect's charge is −1, so at +1 the further holes are on the host's atoms. Only the nearest neighbours are listed, so longer bonds may be left out.", "The remaining notes are on the crystal's structure and ground state.", "The gap in r²SCAN is typically 20 to 30% too narrow, by our tests."], "caution": "Some of these results are doubtful; see the notes after them.", "structure": {"cell": {"a": 5.782, "b": 8.143, "c": 8.868, "beta": 100.28}, "sites": [["Na", "8f", 0.0148, 0.1948, 0.0749], ["Be", "4e", 0, 0.7904, 0.25], ["B", "8f", 0.1652, 0.4928, 0.6768], ["O", "4e", 0, 0.4267, 0.25], ["O", "8f", 0.1559, 0.3277, 0.6588], ["O", "8f", 0.1697, 0.0888, 0.8722]], "relaxed_in": "r²SCAN", "starting_structure": "a measured one from the Crystallography Open Database"}, "values": {"host_band_gap_eV": 9.64, "stable_charges": [1, 0, -1], "further_charges_may_be_stable": true, "transition_levels": [{"charges": "+1/0", "above_valence_band_eV": 3.12, "below_conduction_band_eV": 6.52}, {"charges": "0/-1", "above_valence_band_eV": 3.3, "below_conduction_band_eV": 6.34}]}, "ground_state": {"method": "r²SCAN", "program": "our DFT code", "energy_above_hull_meV_per_atom": 0, "magnetic_order": "none"}, "notes_on_the_results": {"notes": ["As the Fermi level rises through the gap, the defect's charge goes from +1 to 0, then −1. (+1/0) lies 3.12 eV above the valence-band top and 6.52 eV below the conduction-band bottom. (0/−1) lies 3.30 eV above the valence-band top and 6.34 eV below the conduction-band bottom.", "Counting from the valence-band top, the study from r²SCAN's energies, in HSE06's gap of 6.8 eV, has (0/−1) at 2.63 eV. That puts (0/−1) 4.13 eV below HSE06's conduction-band bottom. That study's energy at a charge of 0 isn't plain r²SCAN's, whose self-interaction tends to spread a carrier. The trapped hole's energy is taken from its orbital, as calculated in the same structure without that carrier.", "At a charge of −1, it has 4 O at 1.85 to 1.91 Å, where Be had 4 O at 1.64 Å. At a charge of 0, with one unpaired electron and 70% of the atoms' spin on one O, it has 4 O at 1.82 to 2.02 Å, where Be had 4 O at 1.64 Å. At a charge of +1, it has 4 O at 1.80 to 1.91 Å, where Be had 4 O at 1.64 Å, and lies 0.4 Å off the site, and 2 O atoms have moved 0.7 Å off their sites, and two O have formed a bond of 1.49 Å.", "At a charge of 0, DD-RSH-CAM leaves a force of 2.0 eV/Å, net of any in the perfect cell, on an atom, so that state might gain up to some tenths of an eV by relaxing. With self-interaction taken out, the study in r²SCAN traps a hole 2.63 eV from the valence-band top, at a charge of 0. Methods can differ by half an eV or more on such a carrier, even on one structure.", "No starting structure put a second hole into the first one's distortion, so a state with two may lie lower than any here, which would deepen its level or add one.", "The charge 0 is stable by only 0.09 eV, which is within this method's error, so it may not be stable at all. In the study in r²SCAN, the last hole at a charge of +1 is bound hardly more deeply, if at all, than one that traps itself in the perfect crystal, which gains 1.08 eV with its self-interaction avoided. So it may belong or pass to the host, and that charge may not be stable. In our tests on nine oxides of Zn, Cd or main-group metals, DD-RSH-CAM's gap was always wider than the measured one, by 0.7 eV on average. So this gap may be too wide, and levels may lie nearer one edge or both than is given."]}, "run_times": {"this_property": ["Our DFT code, r²SCAN DFPT permittivity and Born charges with their ground state (20 atoms, 42 k-points, further k-points of its own for the field's response): 11 s on 16 vCPUs (AMD EPYC).", "Our DFT code, RPA@r²SCAN dielectric matrix at one q-point with its ground state (20 atoms, 3 k-points, 857 empty bands, 150 eV screening cutoff): 12 s on 16 vCPUs (Intel Xeon).", "Our DFT code, DD-RSH-CAM single point (20 atoms, 30 k-points): 29 s on 16 vCPUs (Intel Xeon).", "Our DFT code, DD-RSH-CAM's screened stand-in single point with band energies (20 atoms, 30 k-points, bands at 2 k-points): 47 s on 16 vCPUs (Intel Xeon).", "Our DFT code, r²SCAN single point (20 atoms, 42 k-points): 16 s on 4 vCPUs (Intel Xeon).", "Our DFT code, HSE06 single point with band energies (20 atoms, 30 k-points, bands at 2 k-points): 78 s on 16 vCPUs (Intel Xeon).", "Our DFT code, r²SCAN single point with band energies (20 atoms, 108 k-points, bands at 4 k-points): 22 s on 4 vCPUs (Intel Xeon).", "Our DFT code, r²SCAN DFPT Γ-point phonons, permittivity and Born charges with their ground state (20 atoms, 42 k-points, further k-points of its own for the field's response): 41 s on 16 vCPUs (Intel Xeon).", "pydefect, finite-size charge corrections, 23 runs: 1 to 2 s each on 4 vCPUs (AMD EPYC), summing to 43 s.", "Its runs, timed or not, include those on the perfect crystal, and the semilocal search for the defect's structures."]}}